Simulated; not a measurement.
{"formula": "CaGeSeO6", "space_group": "P312", "property": "Pockels effect", "method": {"name": "r²SCAN perturbation theory for χ⁽²⁾, the Raman tensors, the Born charges and the vibrations at Γ, in a clamped cell at 0 K and at low optical frequency", "program": "The DFT code, with our own scripts for combining those by Veithen, Gonze and Ghosez's formula", "known_error": "In our tests on ten bulk crystals with gaps over 1.5 eV in r²SCAN, a main entry was typically 16% from the measured one and 0.6 to 1.3 times it, but three or four times off against films of AlN and GaN, and other entries were rougher."}, "notes": ["r is in Voigt's notation, with x along a and z along c. Symmetry gives the entries that aren't listed, and all change sign in the inverted crystal.", "Each largest value is over all polarisations of the light and directions of the field. The field's sense, which isn't given, is the one that makes r positive, and its parts' signs follow that.", "A field E changes the refractive index n by −n³rE/2.", "A direction in square brackets is a lattice vector's.", "The remaining notes are on the crystal's structure and ground state.", "The gap in r²SCAN is typically 20 to 30% too narrow, by our tests."], "values": {"largest_r_pm_per_V": 0.35, "largest_n3r_pm_per_V": 2.36, "largest_n3r_over_the_permittivity_along_the_field_pm_per_V": 0.21, "of_the_largest_r": {"light_polarised": "at θ = 82° from z and φ = 60° from x", "field": "along [1 −1 0]", "electrons_part_pm_per_V": 0.38, "ions_part_pm_per_V": -0.03, "clamped_permittivity_along_the_field": 11.1, "vibrations_that_give_most": [{"frequency_cm-1": 526, "part_pm_per_V": -0.48, "kinetic_energy": "79% on O and 18% on Se"}, {"frequency_cm-1": 344, "part_pm_per_V": 0.4, "kinetic_energy": "64% on O and 36% on Ge"}, {"frequency_cm-1": 193, "part_pm_per_V": 0.18, "kinetic_energy": "84% on Ca"}]}, "r_pm_per_V": {"r22": 0.34, "r41": -0.05}, "electrons_parts_pm_per_V": {"r22": 0.39, "r41": 0.0}, "ions_parts_pm_per_V": {"r22": -0.05, "r41": -0.05}, "refractive_indices_for_light_polarised": {"across c": 1.9, "along c": 1.726}}, "structure": {"cell": {"a": 4.871, "c": 5.08}, "sites": [["Ca", "1a", 0, 0, 0], ["Ge", "1d", "1/3", "2/3", 0.5], ["Se", "1f", "2/3", "1/3", 0.5], ["O", "6l", 0.3824, 0.0131, 0.7028]], "relaxed_in": "r²SCAN", "starting_structure": "a calculated one from the Open Quantum Materials Database"}, "ground_state": {"method": "r²SCAN", "program": "dft", "energy_above_hull_meV_per_atom": 84, "magnetic_order": "none"}, "notes_on_the_results": {"notes": ["The electrons' response keeps r²SCAN's own gap, which is about 3.6 eV on its k-mesh, though a mesh can miss the band edges. The cell is clamped, as above its acoustic resonances, so the part that a piezoelectric strain adds is left out.", "The product n³r is largest for about the same light and field as r.", "The ratio of n³r to the clamped permittivity along the field is largest for about the same light and field as r."]}, "run_times": {"this_property": ["r²SCAN DFPT Raman tensors and χ⁽²⁾ with their ground state (9 atoms, 48 k-points, 4×4×4 k-mesh for the density and further k-points of its own for the field's response): 37 s on 16 vCPUs (Intel Xeon).", "r²SCAN DFPT Γ-point phonons, permittivity and Born charges with their ground state (9 atoms, 5×5×5 k-mesh, further k-points of its own for the field's response): 27 s on 16 vCPUs (Intel Xeon).", "Together these used 17 vCPU-minutes."]}}